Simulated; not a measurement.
{"formula": "BaLaSb2Te6", "space_group": "P2_1/c", "property": "electric field gradients and quadrupole couplings", "method": {"name": "r²SCAN+rVV10", "program": "dft", "known_error": "In our tests on 74 crystals, 83 quadrupole couplings of various elements lay typically 10% from the measured ones, and within 25% four times in five, though small ones can be far off."}, "notes": ["The gradients are for atoms at rest. Vzz is the tensor's principal value of largest size. A coupling is the size of eQVzz/h, for the isotope's tabulated quadrupole moment Q (Stone, IAEA, INDC(NDS)-0833, 2021). A site's number counts its element's sites in the structure's order.", "Spin–orbit coupling is left out, which can move the gradients at and beside Sb and Te. In our tests it moved some heavy elements' by next to nothing, and Bi's in Bi₂Se₃ by over half.", "The remaining notes are on the crystal's structure and ground state.", "Without spin–orbit coupling, a narrow gap in r²SCAN+rVV10 of a compound of Sb, Te, Hg or Tl can be too wide as well as too narrow."], "caution": "Some of these results are doubtful; see the notes after them.", "values": {"sites": {"Ba": {"Vzz_1e21_V_per_m2": 4.61, "asymmetry": 0.42, "isotope": "137Ba", "quadrupole_coupling_size_MHz": 26.3, "highest_NQR_line_MHz": 13.5}, "La": {"Vzz_1e21_V_per_m2": -3.35, "asymmetry": 0.73, "isotope": "139La", "quadrupole_coupling_size_MHz": 16.7, "highest_NQR_line_MHz": 3.38}, "Sb1": {"Vzz_1e21_V_per_m2": 5.97, "asymmetry": 0.98, "isotope": "121Sb", "quadrupole_coupling_size_MHz": 78.4, "highest_NQR_line_MHz": 20.8}, "Sb2": {"Vzz_1e21_V_per_m2": -10.1, "asymmetry": 0.3, "Vzz_axis": "at 17° to its shortest bond (to Te)", "isotope": "121Sb", "quadrupole_coupling_size_MHz": 132, "highest_NQR_line_MHz": 39.1}, "Te1": {"Vzz_1e21_V_per_m2": -34.5, "asymmetry": 0.84}, "Te2": {"Vzz_1e21_V_per_m2": -31.3, "asymmetry": 0.39}, "Te3": {"Vzz_1e21_V_per_m2": 31.7, "asymmetry": 0.24}, "Te4": {"Vzz_1e21_V_per_m2": 35.2, "asymmetry": 0.2}, "Te5": {"Vzz_1e21_V_per_m2": 32.6, "asymmetry": 0.16}, "Te6": {"Vzz_1e21_V_per_m2": 63.7, "asymmetry": 0.15}}}, "structure": {"cell": {"a": 4.568, "b": 16.243, "c": 18.278, "beta": 92.72}, "sites": [["Ba", "4e", 0.2441, 0.2131, 0.3303], ["La", "4e", 0.2212, 0.1291, 0.5928], ["Sb", "4e", 0.2173, 0.6208, 0.472], ["Sb", "4e", 0.2424, 0.5214, 0.6957], ["Te", "4e", 0.1899, 0.5355, 0.2051], ["Te", "4e", 0.2153, 0.0787, 0.9126], ["Te", "4e", 0.262, 0.1645, 0.1303], ["Te", "4e", 0.2642, 0.7115, 0.0206], ["Te", "4e", 0.2675, 0.6751, 0.7786], ["Te", "4e", 0.3022, 0.0163, 0.4365]], "relaxed_in": "r²SCAN+rVV10", "starting_structure": "a guess, made by putting other elements into another crystal's structure, and relaxing or resizing it with learned potentials"}, "ground_state": {"method": "r²SCAN+rVV10", "program": "dft", "energy_above_hull_meV_per_atom": 0, "magnetic_order": "none"}, "notes_on_the_results": {"notes": ["By Löwdin's projections, Sb1's p orbital along the axis of Vzz holds 0.89 electrons, and the two across it 0.92 each on average; Sb2's p orbital along the axis of Vzz holds 0.97 electrons, and the two across it 0.89 each on average. These counts move charge from anions to cations, so they compare only between sites with like neighbours, and to about 0.03 electron. In our tests an imbalance of under 0.2 electron followed the gradient poorly.", "Where the asymmetry is near 1, Vzz's sign and axis say little."]}, "run_times": {"this_property": ["r²SCAN+rVV10 single point with electric field gradients (40 atoms, 28 k-points): 70 s on 16 vCPUs (Intel Xeon).", "r²SCAN+rVV10 single point (40 atoms, 28 k-points): 3.4 min on 16 vCPUs (Intel Xeon).", "Together these used 72 vCPU-minutes."]}}